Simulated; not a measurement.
{"formula": "Sc3Zr3TaN8", "space_group": "R-3m", "property": "orbital make-up of the electronic states", "method": {"name": "r²SCAN, with Löwdin's projections of the states", "program": "our DFT code", "known_error": "In our tests on 61 crystals, our DFT code and VASP agreed within 0.05 eV on a centre and 1 point on a share nine times in ten, but another choice of orbitals often changes a share by 10 to 60% of itself, and typically moves a centre by 0.1 eV, or by 0.3 for an early metal's d and 0.7 for a metal's p."}, "notes": ["Our DFT code projects the states on free atoms' orbitals, made orthogonal by Löwdin's method, and our own script averages over energy, so counts and shares are approximate.", "A shell's centre is the mean energy of the middle 80% of its filled states, over all its element's atoms, and its marks are the means around their 10% and 90% points. Its count includes its share of the bonds, so a formally empty shell has one too.", "What a shell has below the lowest energy that is counted, as in the 2s bands of N, O and F, is left out, so its count can be short.", "Energies are from the Fermi level, and states are counted down to −12 eV. A shell may have gaps between its marks, so its centre is a mean and needn't be a level. Weight in a distant band can pull a mark far out, and the centre too.", "Densities of states are of both spins, and are converged to about 5%, except beside narrow peaks and in dips. Those at the Fermi level are averaged over about 0.1 eV, so beside a steep edge they take in its tail.", "The rest of the states lies in shells that aren't named, such as most elements' outer s, or in no orbital, as between the atoms. Most metals' empty p shells aren't projected on, so their neighbours' counts and shares take in part of that weight.", "The d shell of Sc is wide enough to take in part of the neighbours' states, so its weight in the filled states and at the Fermi level can be too high.", "These states are calculated without spin–orbit coupling, which would split Ta 5d."], "structure": {"cell": {"a": 6.381, "c": 15.607}, "sites": [["Sc", "9d", 0.5, 0, 0.5], ["Zr", "9e", 0.5, 0, 0], ["Ta", "3a", 0, 0, 0], ["N", "6c", 0, 0, 0.2497], ["N", "18h", 0.1563, 0.8437, 0.077]], "relaxed_in": "r²SCAN", "starting_structure": "a calculated one from the Alexandria database"}, "values": {"filled_shells": {"Sc 3d": {"electrons_per_atom": 1.5, "centre_eV": -3.89, "lower_mark_eV": -5.8, "upper_mark_eV": -0.9}, "Zr 4d": {"electrons_per_atom": 2.2, "centre_eV": -4.4, "lower_mark_eV": -6.1, "upper_mark_eV": -1.2}, "Ta 5d": {"electrons_per_atom": 2.7, "centre_eV": -5.2, "lower_mark_eV": -6.5, "upper_mark_eV": -3.6}, "N 2p": {"electrons_per_atom": 4.2, "centre_eV": -4.28, "lower_mark_eV": -5.9, "upper_mark_eV": -2.5}}, "states_at_the_fermi_level_per_eV_per_atom": 0.15, "mean_states_per_eV_per_atom_in_ranges_from_the_fermi_level": {"−1.5 to 0 eV": 0.089, "−0.3 to 0 eV": 0.15, "0 to 0.3 eV": 0.19, "0 to 1.5 eV": 0.28}, "shares_at_the_fermi_level_percent": {"Zr 4d": 43, "Sc 3d": 30, "N 2p": 20, "Ta 5d": 5, "the rest": 3}, "states_at_the_fermi_level_per_eV_per_atom_of_its_element": {"Sc 3d": 0.23, "Zr 4d": 0.33, "Ta 5d": 0.12, "N 2p": 0.057}}, "ground_state": {"method": "r²SCAN", "program": "our DFT code", "energy_above_hull_meV_per_atom": 34, "magnetic_order": "none"}, "notes_on_the_results": {"notes": ["Within 1.5 eV of the Fermi level the density of states, per eV and atom and averaged over about 0.1 eV, is highest (0.46) at +1.15 eV. Within 1.5 eV of the Fermi level it is lowest (0.003) at the lower end of that range."]}, "run_times": {"this_property": ["Our DFT code, r²SCAN single point with density of states (15 atoms, 7×7×7 k-mesh, 13×13×13 k-mesh for the density of states): 21 s on 16 vCPUs (AMD EPYC)."]}}